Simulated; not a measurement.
{"formula": "C14H8N2O4", "space_group": "Pc", "property": "relaxed structure and formation energy", "method": {"name": "r²SCAN+rVV10", "program": "dft", "known_error": "On molecular and organic crystals with hydrogen in our tests, none with a Hubbard U, it put 14 formation energies 0.1 eV per atom below their measured enthalpies, and made volumes 5% too small, on average. Its competing phases and elements may have used any of our builds. Put on one zero, their energies agreed within 0.13 meV per atom in nine of ten, but about one magnetic run in fifty ended in another state."}, "notes": ["A learned potential took the relaxation's first steps, and DFT finished it. No distortion of lower symmetry was looked for, except any that an order of spins or orbitals brings, so the crystal may be unstable against one.", "The hull is built from a list of measured and predicted phases of these elements, in the same method. Most of those were relaxed by a learned potential and then loosely by DFT, which in a few left the potential's cell as it was.", "The formation energy leaves out zero-point energy, which matters with so much hydrogen.", "The cohesive energy is relative to free atoms, and not to free molecules.", "An organic compound can lie far above the hull and still keep, since its bonds change only over high barriers.", "The groups are judged by their atoms' distances, and leave out bonds to metals.", "A label such as C1 counts that element's sites, in the structure's order.", "The formation energy is relative to graphite, H₂ molecules, O₂ molecules and N₂ molecules.", "Our list of phases has no other structure of this formula, so none was compared.", "In a crystal of molecules, the gap in r²SCAN+rVV10 was typically 35 to 45% narrower than by G₀W₀ in our tests."], "values": {"formation_energy_eV_per_atom": -0.143, "energy_above_hull_meV_per_atom": 346, "cohesive_energy_eV_per_atom": 5.41, "band_gap_eV": 2.18, "gap_is_direct": false, "least_direct_gap_eV": 2.43, "density_g_per_cm3": 1.61, "volume_Å3_per_atom": 9.87, "magnetic_order": "none", "covalent_groups_of_non_metals_per_formula_unit": {"C14H8N2O4": 1}, "dimensions_of_bonding": 0, "is_polar": true, "nearest_neighbours_Å": {"C–H": 1.08, "C–O": 1.21, "O–N": 1.23, "C–C": 1.38, "C–N": 1.41}, "neighbours": {"C1 and C11": "1 O at 1.21 Å, 1 N at 1.41 Å and 1 C at 1.48 Å", "C2 and C13": "3 C at 1.38 to 1.48 Å", "C3, C4, C5, C6, C7, C8, C12 and C14": "1 H at 1.08 Å and 2 C at 1.38 to 1.40 Å (C–C–C 117 to 121°)", "C9 and C10": "2 C at 1.39 Å and 1 N at 1.41 to 1.46 Å", "H1, H2, H3, H4, H5, H6, H7 and H8": "1 C at 1.08 Å", "O1 and O2": "1 C at 1.21 Å", "O3 and O4": "1 N at 1.23 Å", "N1": "2 O at 1.23 Å (124° apart) and 1 C at 1.46 Å", "N2": "3 C at 1.41 Å"}, "lowest_mixture_of_other_formulas": [{"formula": "C", "share_of_atoms": 0.446}, {"formula": "NH4HCO3", "space_group": "Pccn", "share_of_atoms": 0.357, "formation_energy_eV_per_atom": -0.965, "structure_is_from": "the Materials Project"}, {"formula": "NH4CH2O2N", "space_group": "Ibam", "share_of_atoms": 0.196, "formation_energy_eV_per_atom": -0.731, "structure_is_from": "the Materials Project"}], "energy_above_that_mixture_meV_per_atom": 346}, "structure": {"cell": {"a": 6.598, "b": 3.601, "c": 23.713, "beta": 101.1}, "sites": [["C", "2a", 0, 0.0423, 0], ["C", "2a", 0.0631, -0.0162, 0.563], ["C", "2a", 0.0983, 0.0889, 0.6793], ["C", "2a", 0.2466, 0.1177, 0.0983], ["C", "2a", 0.262, 0.06, 0.1572], ["C", "2a", 0.3556, 0.1051, 0.3652], ["C", "2a", 0.4424, 0.2537, 0.3214], ["C", "2a", 0.4749, 0.053, 0.4197], ["C", "2a", 0.6518, 0.3395, 0.3332], ["C", "2a", 0.683, 0.1519, 0.4305], ["C", "2a", 0.7317, 0.23, 0.5367], ["C", "2a", 0.7755, 0.2923, 0.3871], ["C", "2a", 0.9005, 0.1371, 0.585], ["C", "2a", 0.9134, 0.1903, 0.6433], ["H", "2a", 0.1133, 0.1304, 0.7252], ["H", "2a", 0.1942, 0.027, 0.357], ["H", "2a", 0.3719, 0.2382, 0.0809], ["H", "2a", 0.3517, 0.3033, 0.279], ["H", "2a", 0.4038, 0.1342, 0.1862], ["H", "2a", 0.4067, 0.0655, 0.9536], ["H", "2a", 0.787, 0.3073, 0.6606], ["H", "2a", 0.9356, 0.3759, 0.3952], ["O", "2a", 0.0906, 0.176, 0.9651], ["O", "2a", 0.5697, 0.3867, 0.5369], ["O", "2a", 0.6306, 0.4081, 0.7429], ["O", "2a", 0.9338, 0.4614, 0.7968], ["N", "2a", 0.7454, 0.4994, 0.2879], ["N", "2a", 0.8, 0.1124, 0.4865]], "relaxed_in": "r²SCAN+rVV10", "before_relaxation": {"source": "a measured one from the Crystallography Open Database", "space_group": "Pc", "cell": {"a": 6.665, "b": 3.696, "c": 23.971, "beta": 100.87}, "sites": [["C", "2a", 0, 0.0114, 0], ["C", "2a", 0.0623, 0.0152, 0.5626], ["C", "2a", 0.0997, 0.1144, 0.6774], ["C", "2a", 0.244, 0.0903, 0.0971], ["C", "2a", 0.2606, 0.0324, 0.1551], ["C", "2a", 0.3633, 0.109, 0.3668], ["C", "2a", 0.4491, 0.2484, 0.3231], ["C", "2a", 0.4796, 0.069, 0.4204], ["C", "2a", 0.6536, 0.3447, 0.3346], ["C", "2a", 0.6844, 0.1743, 0.4309], ["C", "2a", 0.7366, 0.2613, 0.5367], ["C", "2a", 0.7733, 0.3126, 0.388], ["C", "2a", 0.9038, 0.1684, 0.5844], ["C", "2a", 0.9176, 0.219, 0.642], ["H", "2a", 0.1141, 0.1438, 0.7173], ["H", "2a", 0.2234, 0.0405, 0.3598], ["H", "2a", 0.3516, 0.1969, 0.0818], ["H", "2a", 0.3696, 0.2774, 0.2861], ["H", "2a", 0.3841, 0.0941, 0.1801], ["H", "2a", 0.4207, 0.03, 0.9502], ["H", "2a", 0.8081, 0.3206, 0.657], ["H", "2a", 0.9129, 0.3837, 0.3951], ["O", "2a", 0.0877, 0.1439, 0.9651], ["O", "2a", 0.5761, 0.4122, 0.5375], ["O", "2a", 0.6353, 0.445, 0.7427], ["O", "2a", 0.9296, 0.4367, 0.7986], ["N", "2a", 0.7461, 0.498, 0.2888], ["N", "2a", 0.8024, 0.1415, 0.487]]}}, "measured": ["Measured at 120 K: a = 6.665 Å, b = 3.696 Å, c = 23.971 Å and β = 100.87° (Glidewell et al., Acta Crystallographica C, 2004; COD 2013802). The relaxed volume is 4.7% smaller. In the measured cell, the relaxed fractional coordinates put every atom but H within 0.14 Å of its measured place, and every H within 0.24 Å. A measured place of H is often rough, above all where it was found with X-rays, which hardly see H and put it too near the atom that it is bonded to."], "notes_on_the_results": {"notes": ["The strongest bonds, judged by their lengths, form separate C₁₄H₈O₄N₂ groups, and the shortest contact between those is H–O at 2.19 Å. Between atoms other than H it is C–O at 3.05 Å.", "No moments survive from a start with parallel spins.", "The band gap is indirect, from the zone-boundary point k = (0.5, 0, 0) to the zone-boundary point k = (0.5, 0.5, 0). The least direct gap lies at the zone-boundary point k = (0.5, 0, 0). Here k is in the reciprocal axes of the conventional cell."]}, "run_times": {"relaxation_and_ground_state": ["The learned potential PET-MAD, first guess at the structure, which DFT may not use (56 atoms): 56 s on 4 vCPUs (AMD EPYC).", "r²SCAN+rVV10 single point (56 atoms, 18 k-points, spin-polarised): 18 s on 16 vCPUs (AMD EPYC).", "r²SCAN+rVV10 relaxation, 3 runs (56 atoms): from 12 s (20 k-points, 2 steps) to 35 s (18 k-points, 15 steps) on 16 vCPUs (AMD EPYC), summing to 69 s.", "r²SCAN+rVV10 single point with band energies, 3 runs (56 atoms, 20 k-points): from 8 s (bands at 11 k-points) to 57 s (bands at 55 k-points) on 16 vCPUs, summing to 94 s.", "Together these used 52 vCPU-minutes."]}}